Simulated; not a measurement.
{"formula": "La2AlGe6", "space_group": "C2/m", "property": "plasma frequency and Fermi velocity", "method": {"name": "r²SCAN", "program": "The DFT code and BoltzTraP2 26.3.1", "known_error": "In our tests on 28 metals, its plasma frequencies missed the measured ones by 13% in the median and were mostly too high, most of all in the magnets Fe and FeSn, at 1.7 and 2.6 times the measured."}, "notes": ["BoltzTraP2 interpolated the bands from 3441 irreducible k-points. The sums over the Fermi surface are at 300 K, without spin–orbit coupling. The plasma frequency is Drude's, unscreened. All electrons are taken to have one mean free path λ, which isn't calculated. Correlations that make electrons heavier are left out."], "values": {"plasma_frequency_eV": 2.88, "rms_fermi_velocity_1e5_m_per_s": 5.32, "resistivity_times_mean_free_path_1e-16_ohm_m2": 33.8, "lowest_plasma_frequency_eV": 1.93, "highest_plasma_frequency_eV": 3.52, "resistivity_times_mean_free_path_along_best_axis_1e-16_ohm_m2": 23.0, "resistivity_times_mean_free_path_along_worst_axis_1e-16_ohm_m2": 68.1}, "structure": {"cell": {"a": 8.398, "b": 8.853, "c": 10.873, "beta": 101.34}, "sites": [["La", "8j", 0.085, 0.2481, 0.3349], ["Al", "4i", 0.2004, 0, 0.8066], ["Ge", "4i", 0.0698, 0, 0.1115], ["Ge", "4i", 0.146, 0, 0.5647], ["Ge", "4i", 0.3614, 0, 0.4225], ["Ge", "4i", 0.488, 0, 0.1121], ["Ge", "8j", 0.2207, 0.2884, 0.8881]], "relaxed_in": "r²SCAN", "starting_structure": "a calculated one from the Alexandria database"}, "ground_state": {"method": "r²SCAN", "program": "dft", "energy_above_hull_meV_per_atom": 5, "magnetic_order": "none"}, "notes_on_the_results": {"notes": ["The plasma frequency is 3.52 eV at 2° from a, 2.96 along b and 1.93 at 2° from the normal to the ab plane, with a root mean square of 2.88. On their own k-mesh, these sums have 0.25 states per eV and atom at the Fermi level.", "The resistivity times λ is 23.0 × 10⁻¹⁶ Ω m² along a, 32.7 along b and 68.1 normal to the ab plane, with a harmonic mean of 33.8."]}, "run_times": {"this_property": ["r²SCAN single point with band energies, 11 runs (18 atoms, 120 k-points): from 21 s (bands at 67 k-points) to 2.4 min (bands at 1,147 k-points) on 16 vCPUs, summing to 15 min.", "BoltzTraP2, band interpolation and Boltzmann transport, 4 runs (18 atoms): from 3 s (7 bands, 67 irreducible k-points) to 7 s (8 bands, 1,145 irreducible k-points) on 4 vCPUs (Intel Xeon), summing to 18 s.", "BoltzTraP2, band interpolation and Boltzmann transport (18 atoms, 8 bands, 3,441 irreducible k-points): 38 s on 32 vCPUs (AMD EPYC).", "Together these used 4.3 vCPU-hours."]}}